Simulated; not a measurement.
{"property": "hyperfine couplings of a paramagnetic defect, as ESR and ENDOR would see them", "host": "bixbyite Y₂O₃", "formula": "Y2O3", "defect": "Si on a site of Y next to a vacancy of O", "symbol": "Si_Y–v_O", "charge": 0, "spin_S": "1/2", "lies_on": "site 2 of Y's 2 kinds (6 O at a mean 2.28 Å in the crystal)", "method": "Every coupling is calculated by DFT, and not measured, in the plane-wave PAW program VASP 6.6.1 (a patched build), with the tensors as in Szász, Hornos, Marsman and Gali (Phys. Rev. B 88, 075202). Each is under its method's name: the screened hybrid HSE06; DD-PBE0, an unscreened hybrid with a share of 1/ε∞ = 0.267 of exact exchange (with ε∞ from r²SCAN in our DFT code); the meta-GGA r²SCAN; or the GGA PBEsol. With less exact exchange a trapped carrier tends to spread further. The cell has 160 sites, on r²SCAN's lattice from our DFT code, with the Γ point alone, a cutoff of 400 eV and the PAW files O, Si_GW and Y_sv. The starting structure and the spin came from an earlier search over sites, shapes and spins, in r²SCAN and HSE06 in our DFT code. HSE06 relaxed it at that spin, aiming at forces under 0.05 eV/Å. Each method was then made self-consistent at that one structure and spin, from HSE06's orbitals. The contact term includes VASP's perturbative term for the core's polarisation at O, which VASP finds with a GGA's potential in every method. It leaves out the frozen core's polarisation at Si and Y. The calculation is scalar-relativistic, with no spin–orbit coupling, and so has no g shift and no orbital term. It has no vibrations either. Nuclear spins, moments and abundances are from EasySpin's table, after Stone (IAEA INDC(NDS)-0658 and 0650).", "lab_check": "For nuclei other than transition-metal guests' own, the method passed its check against 73 measured couplings of 45 centres: HSE06's median error in a coupling's size was 7%, with 65 within 30%. DD-PBE0's was 7%, r²SCAN's 10% and PBEsol's 19%. HSE06's median error in 16 measured quadrupole couplings' sizes was 8%, and 58 of 71 centres had the point group of their source's model. Signs weren't checked, and many of the measured values were read from abstracts or from others' tables. Another 8 measured centres have no finished calculation.", "known_error": "In tests in HSE06 on a few centres, the largest coupling of the atom with the most spin changed by up to 7% in a cell twice as large (5 centres, in SiC, AlN, Si₃N₄ and HfO₂), by up to 3% with a higher cutoff and finer grids (9 centres), and by under 1% when relaxed further (10). In the first two of those tests, weaker couplings changed by up to 11% and 6%. All of those were at the Γ point. For five more centres in smaller cells of InGaZnO₄, In₂O₃ and ZnO, three of them at a mean-value point, the higher cutoff and finer grids changed none by over 4%. In narrower gaps the spin reaches further, and the errors are larger: for Se⁺ in Si, in PBEsol, 512 sites on a mesh changed the nearest Si's coupling by about 20%, and a weaker one by over a factor of two. Each PAW file was tested on a few small radicals or free ions, against all-electron X2C in PySCF in the same functional, with the coupling's operator by our own code. Each isotope below has VASP's error in a for the worst test with s-like spin, and for the worst with pure p or d spin, whose a comes from polarisation alone, where there was such a test. Those errors are percentages of the all-electron HSE06 value, and a positive one lies on the side away from zero. With p or d spin, much of r²SCAN's and PBEsol's difference from HSE06 in a is this error in the core's treatment, so b and the atoms' spins compare the functionals more fairly. The field gradients weren't tested in that way. Quadrupole couplings of B, Zn, Ga, Ge and In may be somewhat off. Searching 61 defects again, with three times the random moves, found a lower state at 7 of their 183 stable charges (4%).", "definitions": "Couplings are for H = S·A·I, with the state's whole spin S, and include the sign of the isotope's magnetic moment. The isotropic part a is the contact term. The axial part b is half of the dipolar principal value of largest size, so an axial tensor has a + 2b along its axis and a − b across it. At g = 2, 28.0 MHz splits a line by 1 mT. Vzz is the electric field gradient's principal value of largest size, and η is |Vxx − Vyy|/|Vzz|. In the methods other than HSE06, b and Vzz are from the principal values whose axes lie nearest to HSE06's. An atom's spin is the net spin, in electrons, of all the space that is nearer to it than to any other atom, so a vacancy's is shared among its neighbours. The parts by angular momentum are those within its PAW sphere, which misses much of a diffuse orbital and can take in some of a neighbour's. Places are in Å from the defect's middle. They and the axes are in the Cartesian frame of the primitive cell below. A small v is a vacancy.", "notes": ["In the search this charge was never the lowest, at any Fermi level in the gap, so it would be seen only out of equilibrium, as after light or irradiation."], "structure_in_HSE06": {"in_words": "One Si lies between the sites, with 2 O at 1.68 to 1.69 Å. A 6-fold site of Y is empty, 1.17 Å from the Si. A 4-fold site of O is empty, 2.14 Å from the Si. The two empty sites are 2.27 Å apart.", "atoms_as_element_x_y_z_spin": ["Si 0.84 -0.06 -0.19 0.42", "O 1.49 0.25 -1.71 0.04", "O 1.50 -1.53 0.33 0.05", "Y 0.48 2.35 1.91 0.07", "Y -2.41 -0.81 1.93 0.08", "Y -2.37 2.00 -0.50 0.04", "O -1.01 -2.20 -2.56 0.00", "O -1.46 -2.34 0.73 0.02", "O -1.45 1.03 -2.16 0.02", "O -0.91 3.44 0.42 0.00", "O -3.63 0.39 0.44 0.01", "Y 3.00 -0.58 1.97 0.05", "Y 3.01 2.03 -1.00 0.04", "O 1.47 0.74 3.04 0.03"]}, "spin_on_all_atoms_by_element": {"HSE06": {"O": 0.28, "Si": 0.42, "Y": 0.3}, "DD-PBE0": {"O": 0.28, "Si": 0.42, "Y": 0.29}, "r²SCAN": {"O": 0.29, "Si": 0.41, "Y": 0.3}, "PBEsol": {"O": 0.29, "Si": 0.37, "Y": 0.34}}, "isotopes": {"²⁹Si": {"I": "1/2", "γ/2π_MHz/T": -8.465, "natural_abundance_percent": 4.6832, "tests_on_radicals": {"with s-like spin": {"all_electron_a_in_HSE06_MHz": -416, "VASP's_error_percent": {"HSE06": 1, "r²SCAN": -5, "PBEsol": 2}}, "with pure p spin": {"all_electron_a_in_HSE06_MHz": -145, "VASP's_error_percent": {"HSE06": 3, "r²SCAN": -15, "PBEsol": 8}}, "VASP's_error_in_b_in_HSE06_percent": -1}}, "⁸⁹Y": {"I": "1/2", "γ/2π_MHz/T": -2.095, "natural_abundance_percent": 100.0, "tests_on_radicals": {"with pure d spin": "none", "with s-like spin": {"all_electron_a_in_HSE06_MHz": -782, "VASP's_error_percent": {"HSE06": 3, "r²SCAN": 4, "PBEsol": 3}}, "VASP's_error_in_b_in_HSE06_percent": 8}}, "¹⁷O": {"I": "5/2", "γ/2π_MHz/T": -5.774, "Q_barn": -0.0256, "natural_abundance_percent": 0.038, "tests_on_radicals": {"with s-like spin": {"all_electron_a_in_HSE06_MHz": -275, "VASP's_error_percent": {"HSE06": 3, "r²SCAN": 15, "PBEsol": 6}}, "with pure p spin": {"all_electron_a_in_HSE06_MHz": -58.8, "VASP's_error_percent": {"HSE06": 5, "r²SCAN": 69, "PBEsol": 19}}, "VASP's_error_in_b_in_HSE06_percent": 2}}}, "about_the_shells": "No symmetry was imposed on the runs. The approximate point group has those of the crystal's operations that keep the nearby atoms within 0.07 Å (0.2 Å in a flexible network, if its bonds match), and the main spins and their couplings within 15%, in HSE06 or on a mesh if one was run. Spins and tensors are averaged over it, since the supercell and its k-point often have less symmetry than the defect. Where they split like nuclei by more than that, the group found is too low. A shell is the nuclei of one element that lie about as far from the defect's middle and whose principal values match within about 5% of the largest, by symmetry or by chance. Its values are their mean, and its place, neighbours and axis are those of one of them. Only the defect's own atoms, those with the most spin and the most strongly coupled are given, and none that lies nearly as close to the defect's image in the next cell. The values are for one frozen structure, whose spin can be gathered on fewer atoms than ESR finds. A real centre that hops or tunnels between like distortions shows their average, and one on another of the host's sites may differ.", "approximate_point_group": "C1", "shells": [{"nucleus": "²⁹Si", "count": 1, "role": "the defect's own and the one with the most spin in HSE06", "place_Å": "0.84 -0.06 -0.19", "neighbours": "2 O at 1.68 to 1.69 Å", "spin_on_each_atom": {"HSE06": 0.42, "DD-PBE0": 0.423, "r²SCAN": 0.412, "PBEsol": 0.369}, "spin_in_its_sphere_in_HSE06": {"p": 0.122, "d": 0.01}, "isotropic_a_MHz": {"HSE06": 29.1, "DD-PBE0": 30.5}, "axial_b_MHz": {"HSE06": -47.2, "DD-PBE0": -47.5, "r²SCAN": -47.4, "PBEsol": -40.9}, "principal_values_in_HSE06_MHz": [81.0, 71.6, -65.3], "axis_of_b_in_HSE06": "0.80 0.48 0.36"}, {"nucleus": "⁸⁹Y", "count": 1, "place_Å": "-2.41 -0.81 1.93", "from_the_nearest_atom_with_the_most_spin_Å": 3.95, "neighbours": "5 O at 2.17 to 2.33 Å", "spin_on_each_atom": {"HSE06": 0.075, "DD-PBE0": 0.075, "r²SCAN": 0.077, "PBEsol": 0.085}, "spin_in_its_sphere_in_HSE06": {"s": 0.004, "p": 0.015, "d": 0.016, "f": 0.001}, "isotropic_a_MHz": {"HSE06": -19.8, "DD-PBE0": -19.5, "r²SCAN": -22.5, "PBEsol": -24.5}, "axial_b_MHz": {"HSE06": -2.17, "DD-PBE0": -2.17, "r²SCAN": -2.7, "PBEsol": -2.4}, "principal_values_in_HSE06_MHz": [-24.1, -17.7, -17.5], "axis_of_b_in_HSE06": "0.69 0.62 -0.38"}, {"nucleus": "¹⁷O", "count": 1, "place_Å": "1.49 0.25 -1.71", "from_the_nearest_atom_with_the_most_spin_Å": 1.68, "neighbours": "1 Si at 1.68 Å and 3 Y at 2.41 to 2.48 Å", "spin_on_each_atom": {"HSE06": 0.045, "DD-PBE0": 0.045, "r²SCAN": 0.046, "PBEsol": 0.043}, "spin_in_its_sphere_in_HSE06": {"s": 0.001, "p": 0.027}, "isotropic_a_MHz": {"HSE06": -6.41, "DD-PBE0": -6.71, "r²SCAN": -11.1, "PBEsol": -2.71}, "core's_part_of_a_in_HSE06_MHz": 4.97, "axial_b_MHz": {"HSE06": -7.34, "DD-PBE0": -7.42, "r²SCAN": -7.36, "PBEsol": -6.49}, "principal_values_in_HSE06_MHz": [-21.1, 1.67, 0.18], "axis_of_b_in_HSE06": "0.53 0.43 0.73", "quadrupole_coupling_eQVzz/h_MHz": {"HSE06": -2.51, "DD-PBE0": -2.53, "r²SCAN": -2.36, "PBEsol": -2.19}, "η_in_HSE06": 0.4}, {"nucleus": "¹⁷O", "count": 1, "place_Å": "1.50 -1.53 0.33", "from_the_nearest_atom_with_the_most_spin_Å": 1.69, "neighbours": "1 Si at 1.69 Å and 3 Y at 2.42 to 2.47 Å", "spin_on_each_atom": {"HSE06": 0.048, "DD-PBE0": 0.048, "r²SCAN": 0.049, "PBEsol": 0.046}, "spin_in_its_sphere_in_HSE06": {"s": 0.001, "p": 0.03}, "isotropic_a_MHz": {"HSE06": -4.97, "DD-PBE0": -5.21, "r²SCAN": -10.0, "PBEsol": -0.93}, "core's_part_of_a_in_HSE06_MHz": 5.52, "axial_b_MHz": {"HSE06": -7.28, "DD-PBE0": -7.35, "r²SCAN": -7.17, "PBEsol": -6.68}, "principal_values_in_HSE06_MHz": [-19.5, 2.42, 2.21], "axis_of_b_in_HSE06": "0.71 0.68 0.19", "quadrupole_coupling_eQVzz/h_MHz": {"HSE06": -2.66, "DD-PBE0": -2.67, "r²SCAN": -2.53, "PBEsol": -2.37}, "η_in_HSE06": 0.28}, {"nucleus": "¹⁷O", "count": 1, "place_Å": "4.10 0.87 0.58", "from_the_nearest_atom_with_the_most_spin_Å": 3.48, "neighbours": "4 Y at 2.24 to 2.31 Å", "spin_on_each_atom": {"HSE06": 0.035, "DD-PBE0": 0.036, "r²SCAN": 0.035, "PBEsol": 0.034}, "spin_in_its_sphere_in_HSE06": {"s": 0.001, "p": 0.013}, "isotropic_a_MHz": {"HSE06": -10.8, "DD-PBE0": -11.0, "r²SCAN": -12.6, "PBEsol": -8.57}, "core's_part_of_a_in_HSE06_MHz": 2.07, "axial_b_MHz": {"HSE06": -2.83, "DD-PBE0": -2.88, "r²SCAN": -3.21, "PBEsol": -2.67}, "principal_values_in_HSE06_MHz": [-16.5, -8.06, -7.95], "axis_of_b_in_HSE06": "0.99 0.12 0.07", "quadrupole_coupling_eQVzz/h_MHz": {"HSE06": -0.75, "DD-PBE0": -0.76, "r²SCAN": -0.82, "PBEsol": -0.75}, "η_in_HSE06": 0.37}, {"nucleus": "⁸⁹Y", "count": 1, "place_Å": "-2.37 2.00 -0.50", "from_the_nearest_atom_with_the_most_spin_Å": 3.83, "neighbours": "5 O at 2.14 to 2.36 Å", "spin_on_each_atom": {"HSE06": 0.045, "DD-PBE0": 0.044, "r²SCAN": 0.044, "PBEsol": 0.048}, "spin_in_its_sphere_in_HSE06": {"s": 0.002, "p": 0.009, "d": 0.01, "f": 0.001}, "isotropic_a_MHz": {"HSE06": -10.7, "DD-PBE0": -10.6, "r²SCAN": -10.6, "PBEsol": -12.7}, "axial_b_MHz": {"HSE06": -1.35, "DD-PBE0": -1.35, "r²SCAN": -1.6, "PBEsol": -1.49}, "principal_values_in_HSE06_MHz": [-13.4, -9.41, -9.28], "axis_of_b_in_HSE06": "0.58 -0.56 0.59"}, {"nucleus": "¹⁷O", "count": 1, "place_Å": "-1.45 -2.34 0.73", "from_the_nearest_atom_with_the_most_spin_Å": 3.36, "neighbours": "3 Y at 2.17 to 2.20 Å", "spin_on_each_atom": {"HSE06": 0.022, "DD-PBE0": 0.022, "r²SCAN": 0.022, "PBEsol": 0.02}, "spin_in_its_sphere_in_HSE06": {"s": 0.001, "p": 0.007}, "isotropic_a_MHz": {"HSE06": -6.57, "DD-PBE0": -6.71, "r²SCAN": -7.52, "PBEsol": -5.24}, "core's_part_of_a_in_HSE06_MHz": 1.13, "axial_b_MHz": {"HSE06": -1.6, "DD-PBE0": -1.64, "r²SCAN": -1.81, "PBEsol": -1.36}, "principal_values_in_HSE06_MHz": [-9.78, -5.01, -4.92], "axis_of_b_in_HSE06": "0.32 0.91 -0.27", "quadrupole_coupling_eQVzz/h_MHz": {"HSE06": 0.62, "DD-PBE0": 0.63, "r²SCAN": 0.68, "PBEsol": 0.65}, "η_in_HSE06": 0.59}, {"nucleus": "⁸⁹Y", "count": 1, "place_Å": "0.48 2.35 1.91", "from_the_nearest_atom_with_the_most_spin_Å": 3.22, "neighbours": "5 O at 2.21 to 2.32 Å", "spin_on_each_atom": {"HSE06": 0.07, "DD-PBE0": 0.07, "r²SCAN": 0.068, "PBEsol": 0.085}, "spin_in_its_sphere_in_HSE06": {"p": 0.008, "d": 0.033, "f": 0.003}, "isotropic_a_MHz": {"HSE06": 4.38, "DD-PBE0": 4.37, "r²SCAN": 6.19, "PBEsol": 1.01}, "axial_b_MHz": {"HSE06": -1.72, "DD-PBE0": -1.72, "r²SCAN": -1.78, "PBEsol": -1.81}, "principal_values_in_HSE06_MHz": [6.4, 5.79, 0.94], "axis_of_b_in_HSE06": "0.89 0.04 -0.45"}], "agreement_between_methods": {"about": "Each is against HSE06. The overlap is 1 − Σ|s − s′|/Σ(|s| + |s′|) over all atoms, and is 1 where their spins are the same. The counts and the mean are over the shells above that have a principal value of 5 MHz or more in HSE06, and the mean is of the changes' sizes, in the principal value whose axis lies nearest to that of HSE06's largest. DD-PBE0 has nearly HSE06's share of exact exchange in this host, so their agreement is little test.", "DD-PBE0": {"overlap_of_the_atoms'_spins": 1.0, "shells_with_the_same_sign_of_a": "8 of 8", "same_strongest_shell": true, "mean_change_in_the_largest_principal_value_percent": 1}, "r²SCAN": {"overlap_of_the_atoms'_spins": 0.99, "shells_with_the_same_sign_of_a": "7 of 8", "same_strongest_shell": true, "mean_change_in_the_largest_principal_value_percent": 22}, "PBEsol": {"overlap_of_the_atoms'_spins": 0.94, "shells_with_the_same_sign_of_a": "8 of 8", "same_strongest_shell": true, "mean_change_in_the_largest_principal_value_percent": 25}}, "host_crystal": {"space_group": "Ia-3", "primitive_cell_Å": ["5.3045 5.3045 5.3045", "5.3045 -5.3045 -5.3045", "-5.3045 5.3045 -5.3045"], "supercell_matrix": [[-1, 1, 0], [0, -1, 1], [1, 2, 1]], "nearest_image_Å": 15}, "run_times": ["a rough start in PBEsol or PBEsol+U, an HSE06 relaxation, and the couplings in HSE06 and then in the three other methods, in VASP (159 atoms): 5,185 s on 32 vCPUs (Intel Xeon)."]}